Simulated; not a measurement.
{"formula": "MnAuZn4", "space_group": "P6/mmm", "property": "Bader charges", "method": {"name": "r²SCAN, with Bader's analysis of the density", "program": "our DFT code", "known_error": "In our tests on over 100 crystals, our DFT code's and VASP's mean charges of an element differed by 0.01 e in the median, and by about 0.3 e at most, in perchlorates, where our DFT code's match a calculation with all the electrons."}, "notes": ["A Bader charge is not an oxidation state: in a salt it's usually smaller, and in an alloy it also counts how the atoms share the space.", "Our own script averages the atoms' charges, and gives any maximum of the density on a bond between two like atoms of a non-metal or metalloid to those atoms.", "Electrons between the atoms, as in an electride, count as an atom's unless the density has a maximum there.", "The values leave out spin–orbit coupling.", "The remaining notes are on the crystal's structure and ground state.", "r²SCAN can give a metal moments that are too large, or that the real one lacks, and can choose the wrong order."], "caution": "The crystal's structure or ground state is in some doubt; see the notes after the results.", "structure": {"cell": {"a": 4.325, "c": 5.419}, "sites": [["Mn", "1a", 0, 0, 0], ["Au", "1b", 0, 0, 0.5], ["Zn", "4h", "1/3", "2/3", 0.2431]], "relaxed_in": "r²SCAN", "starting_structure": "a calculated one from the Alexandria database"}, "values": {"mean_charges_e": {"Mn": 0.68, "Au": -0.96, "Zn": 0.07}, "mean_basin_volumes_Å3": {"Mn": 12.3, "Au": 21.2, "Zn": 13.6}}, "ground_state": {"method": "r²SCAN", "program": "our DFT code", "energy_above_hull_meV_per_atom": 36, "magnetic_order": "antiferromagnetic", "kind_of_order_is_decided_in_this_method": false}, "notes_on_the_results": {"notes": ["The remaining notes are on the crystal's structure and ground state.", "The magnetic order is undecided, since the lowest states are too close to rank with confidence."]}, "run_times": {"this_property": ["Our DFT code, r²SCAN single point with Bader charges (12 atoms, 720 k-points, spin-polarised): 17 s on 16 vCPUs (AMD EPYC)."]}}